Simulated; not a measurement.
{"formula": "Hf2Cr3Mn", "space_group": "C2/m", "property": "relaxed structure and formation energy", "method": {"name": "r²SCAN", "program": "dft", "known_error": "On magnetic metals in our tests, it missed measured formation enthalpies by 0.08 eV per atom and volumes by 2% on average. Its competing phases and elements may have used one too. Put on one zero, their energies agreed within 0.13 meV per atom in nine of ten, but about one magnetic run in fifty ended in another state."}, "notes": ["A learned potential took the relaxation's first steps, and DFT finished it. No distortion of lower symmetry was looked for, except any that an order of spins or orbitals brings, so the crystal may be unstable against one.", "The values with spin–orbit coupling rest on a further run, with no atom moved and the spins started along c. All the others leave it out.", "The hull is built from a list of measured and predicted phases of these elements, in the same method. Most of those were relaxed by a learned potential and then loosely by DFT, which in a few left the potential's cell as it was.", "In our tests the cohesive energies of 22 transition metals missed by 0.4 eV per atom on average, and a compound carries its elements' errors in proportion.", "The states at the Fermi level are averaged over about 0.1 eV.", "A label such as Cr1 counts that element's sites, in the structure's order.", "r²SCAN puts the magnetic metals Cr, Fe and Co too low in energy beside many of their compounds, so one that has been made can seem unstable, most of all where that element is among its competing phases. In our tests, the formation energies of CoSb, Co₂P, Zr₂Co, HfCo₂, FeGe, FeSi and Cr₃Si lay about 0.1 to 0.2 eV per atom above measured ones, but those of Pt's alloys with Cr or Fe (CrPt₃, FePt, FePt₃ and Fe₃Pt) lay about as far below.", "A non-collinear magnetic order, of which none was calculated, may be lower.", "r²SCAN can give a metal moments that are too large, or that the real one lacks, and can choose the wrong order."], "values": {"formation_energy_eV_per_atom": 0.013, "energy_above_hull_meV_per_atom": 61, "cohesive_energy_eV_per_atom": 4.39, "band_gap_eV": 0.0, "states_at_fermi_level_per_eV_per_atom": 0.68, "unenhanced_sommerfeld_coefficient_mJ_per_K2_per_mol_of_atoms": 1.61, "density_g_per_cm3": 9.85, "volume_Å3_per_atom": 15.96, "magnetic_order": "ferrimagnetic", "kind_of_order_is_decided_in_this_method": true, "net_moment_μB_per_formula_unit": 0.06, "formation_energy_with_spin_orbit_eV_per_atom": 0.01, "band_gap_with_spin_orbit_eV": 0.0, "states_at_fermi_level_with_spin_orbit_per_eV_per_atom": 0.71, "dimensions_of_bonding": 3, "is_polar": false, "nearest_neighbours_Å": {"Cr–Cr": 2.54, "Cr–Mn": 2.54, "Hf–Cr": 2.9}, "neighbours": {"Hf": "9 Cr at 2.90 to 3.07 Å, 3 Mn (1 at 2.91 and 2 at 3.07 Å) and 4 Hf (1 at 3.14 and 3 at 3.15 Å)", "Cr1": "4 Cr at 2.54 Å, 2 Mn at 2.62 Å and 6 Hf (2 at 2.90 and 4 at 3.07 Å) [icosahedron]", "Cr2": "4 Cr (2 at 2.54 and 2 at 2.64 Å), 2 Mn at 2.54 Å and 6 Hf (2 at 2.91 and 4 at 3.06 Å) [icosahedron]", "Mn": "6 Cr (4 at 2.54 and 2 at 2.62 Å) and 6 Hf (2 at 2.91 and 4 at 3.07 Å) [icosahedron]"}, "lowest_mixture_of_other_formulas": [{"formula": "Cr", "share_of_atoms": 0.444}, {"formula": "Hf2CrMn3", "space_group": "R-3m", "share_of_atoms": 0.333, "formation_energy_eV_per_atom": -0.144, "structure_is_from": "Alexandria"}, {"formula": "Hf", "share_of_atoms": 0.222}], "energy_above_that_mixture_meV_per_atom": 61}, "structure": {"cell": {"a": 8.68, "b": 5.278, "c": 5.245, "beta": 127.17}, "sites": [["Hf", "4i", 0.3747, 0, 0.6243], ["Cr", "2a", 0, 0, 0], ["Cr", "4e", 0.25, 0.25, 0], ["Mn", "2c", 0, 0, 0.5]], "relaxed_in": "r²SCAN", "before_relaxation": {"source": "a calculated one from the Alexandria database", "space_group": "R-3m", "cell": {"a": 4.987, "c": 12.235}, "sites": [["Hf", "6c", 0, 0, 0.3747], ["Cr", "9d", 0.5, 0, 0.5], ["Mn", "3a", 0, 0, 0]]}}, "notes_on_the_results": {"notes": ["The crystal's relaxation began in space group R-3m with 6 atoms in the primitive cell, and didn't keep that symmetry.", "The formation energy is relative to hcp Hf, antiferromagnetic bcc Cr and antiferromagnetic δ-Mn (lower in r²SCAN than its usual form).", "No other structure of this formula was found to lie lower."]}, "run_times": {"relaxation_and_ground_state": ["The learned potential PET-OMat, first guess at the structure, which DFT may not use (6 atoms): 7 s on 4 vCPUs (Intel Xeon).", "r²SCAN single point, 20 runs: from 8 s (6 atoms, 5×5×5 k-mesh, spin-polarised) to 64 s (12 atoms, 200 k-points, spin-polarised, light settings) on 4 vCPUs, summing to 7.7 min.", "r²SCAN single point, 7 runs (spin-polarised): from 20 s (12 atoms, 196 k-points, light settings) to 61 s (12 atoms, 256 k-points, light settings) on 16 vCPUs (AMD EPYC), summing to 4.1 min.", "r²SCAN relaxation, 8 runs (spin-polarised): from 9 s (6 atoms, 384 k-points, 2 steps) to 1.9 min (12 atoms, 256 k-points, 9 steps) on 16 vCPUs (AMD EPYC), summing to 4.8 min.", "r²SCAN single point, 3 runs (12 atoms, spin-polarised, light settings): from 73 s (216 k-points) to 2.8 min (200 k-points) on 16 vCPUs (AMD EPYC), summing to 5.2 min.", "r²SCAN single point, 6 runs (6 atoms, spin-polarised): from 22 s to 3.1 min (both of those: 7×7×7 k-mesh, light settings) on 4 vCPUs (AMD EPYC), summing to 7.8 min.", "r²SCAN single point with band energies (6 atoms, 945 k-points, bands at 629 k-points, spin-polarised): 39 s on 16 vCPUs (AMD EPYC).", "r²SCAN single point with density of states (6 atoms, 192 k-points, 1,536-point k-mesh for the density of states, spin-polarised): 15 s on 16 vCPUs (AMD EPYC).", "r²SCAN+SOC single point with density of states (6 atoms, 192 k-points, 1,536-point k-mesh for the density of states): 3.5 min on 16 vCPUs (AMD EPYC).", "Together these used 6.0 vCPU-hours."]}}